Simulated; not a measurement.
{"formula": "Zn2SeS", "space_group": "P-4m2", "property": "vacancy", "of": {"defect": "S vacancy", "charge": 0}, "method": {"name": "r²SCAN supercell, relaxed in a fixed cell", "program": "dft", "known_error": "In 25 pure metals the vacancy's energy was 0.3 eV from the measured one on average and up to 1.1 eV off, and five vacancies other than O's in compounds with a gap were 0.2 to 1.1 eV too low; no alloy or metallic compound was checked, and of magnetic compounds only two oxides, whose O vacancies were 0.3 and 0.9 eV too high."}, "notes": ["It is in a supercell of 64 atoms that repeats every 11.1 Å.", "In the compound the chemical potential of S is at most its element's, and wherever it is lower, the vacancy costs less by as much.", "Only the neutral defect was calculated, though in a crystal with a gap a charged one may cost less.", "The remaining notes are on the crystal's structure and ground state.", "The gap in r²SCAN is typically 20 to 30% too narrow, by our tests."], "structure": {"cell": {"a": 3.909, "c": 5.527}, "sites": [["Zn", "2g", 0, 0.5, 0.2629], ["Se", "1a", 0, 0, 0], ["S", "1c", 0.5, 0.5, 0.5]], "relaxed_in": "r²SCAN", "starting_structure": "a calculated one from the Materials Project"}, "values": {"formation_energy_with_its_atom_put_in_its_element_eV": 4.08, "the_same_with_no_atom_moved_eV": 4.58, "element_as": "orthorhombic S₈ (space group Fddd)", "change_of_net_moment_muB": 0.0}, "ground_state": {"method": "r²SCAN", "program": "dft", "energy_above_hull_meV_per_atom": 10, "magnetic_order": "none"}, "notes_on_the_results": {"notes": ["Relaxing moves the nearest atoms: 4 Zn by between 0.57 Å inwards and 0.57 Å outwards. The distances that shorten by 0.4 Å or more, to under 3.6 Å, are 2 Zn–Zn from 3.81 to 2.86 Å and 1 Zn–Zn from 3.91 to 3.11 Å.", "The crystal's gap in r²SCAN is 2.16 eV, and the vacancy leaves no level deep in it, and no free electrons or holes. Its filled levels lie in the valence band or near it, so any electrons that it frees lie that low, which doesn't rule out a deep donor.", "A learned potential (PET-OMat) gave DFT its first guess. It also pushed the atoms around this vacancy to look for other minima, and the lowest that it reached in that way led DFT to the form that counts. Such a search can miss a still lower one. Also relaxed: the same site from its first guess, 0.15 eV higher (its largest move is Zn's 0.31 Å and its shortest new contact is Zn–Zn at 3.29 Å)."]}, "run_times": {"this_property": ["The learned potential PET-OMat, relaxations of a supercell with a vacancy (63 atoms, 1 defect position): 29 s on 16 vCPUs (Intel Xeon).", "r²SCAN relaxation in a fixed cell, 4 runs (9 k-points): from 37 s to 53 s (both of those: 63 atoms, 5 steps) on 16 vCPUs (AMD EPYC), summing to 2.8 min.", "r²SCAN single point, 7 runs (63 atoms): from 35 s to 57 s (both of those: 9 k-points, spin-polarised) on 16 vCPUs (AMD EPYC), summing to 5.1 min.", "r²SCAN single point, 3 runs: from 5 s (4 atoms, 144 k-points) to 56 s (63 atoms, 9 k-points) on 4 vCPUs (AMD EPYC), summing to 68 s.", "Together these used 2.3 vCPU-hours.", "Its runs, timed or not, include those on the perfect crystal, but not any shared ones behind its element's energy."]}}